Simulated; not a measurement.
{"formula": "Zr3RhIr2Zn3", "space_group": "P-62m", "property": "relaxed structure and formation energy", "method": {"name": "r²SCAN", "program": "dft", "known_error": "On alloys and other crystals with few anions or none in our tests, it missed measured formation enthalpies by 0.05 eV per atom and volumes by 1.5% on average. Its competing phases and elements may have used any of our builds. Put on one zero, their energies agreed within 0.13 meV per atom in nine of ten, but about one magnetic run in fifty ended in another state."}, "notes": ["A learned potential took the relaxation's first steps, and DFT finished it. No distortion of lower symmetry was looked for, except any that an order of spins or orbitals brings, so the crystal may be unstable against one.", "The values with spin–orbit coupling rest on a further run, with no atom moved. All the others leave it out.", "The hull is built from a list of measured and predicted phases of these elements, in the same method. Most of those were relaxed by a learned potential and then loosely by DFT, which in a few left the potential's cell as it was.", "In our tests the cohesive energies of 22 transition metals missed by 0.4 eV per atom on average, and a compound carries its elements' errors in proportion.", "The states at the Fermi level are averaged over about 0.1 eV.", "The formation energy is relative to ω-Zr (lower in r²SCAN than its usual form), fcc Rh, fcc Ir and hcp Zn.", "Our list of phases has no other structure of this formula, so none was compared."], "values": {"formation_energy_eV_per_atom": -0.722, "energy_above_hull_meV_per_atom": 63, "cohesive_energy_eV_per_atom": 5.3, "band_gap_eV": 0.0, "states_at_fermi_level_per_eV_per_atom": 0.84, "unenhanced_sommerfeld_coefficient_mJ_per_K2_per_mol_of_atoms": 1.98, "density_g_per_cm3": 10.56, "volume_Å3_per_atom": 16.73, "magnetic_order": "none", "formation_energy_with_spin_orbit_eV_per_atom": -0.72, "band_gap_with_spin_orbit_eV": 0.0, "states_at_fermi_level_with_spin_orbit_per_eV_per_atom": 0.8, "dimensions_of_bonding": 3, "is_polar": false, "nearest_neighbours_Å": {"Rh–Zn": 2.59, "Ir–Zn": 2.69, "Zr–Ir": 2.79}, "neighbours": {"Zr": "4 Ir at 2.79 Å, 1 Rh at 2.86 Å, 6 Zn (2 at 2.95 and 4 at 3.01 Å) and 2 Zr at 3.22 Å", "Rh": "6 Zn at 2.59 Å and 3 Zr at 2.86 Å", "Ir": "3 Zn at 2.69 Å, 6 Zr at 2.79 Å and 2 Ir at 3.22 Å", "Zn": "2 Rh at 2.59 Å, 2 Ir at 2.69 Å, 6 Zr (2 at 2.95 and 4 at 3.01 Å) and 2 Zn at 3.22 Å"}, "shortest_distances_of_other_pairs_Å": {"Rh–Rh": 3.22}, "lowest_mixture_of_other_formulas": [{"formula": "ZrIrZn", "space_group": "Cmcm", "share_of_atoms": 0.667, "formation_energy_eV_per_atom": -0.81, "structure_is_from": "Alexandria"}, {"formula": "ZrRhZn", "space_group": "Cmcm", "share_of_atoms": 0.333, "formation_energy_eV_per_atom": -0.735, "structure_is_from": "Alexandria"}], "energy_above_that_mixture_meV_per_atom": 63}, "structure": {"cell": {"a": 7.351, "c": 3.218}, "sites": [["Zr", "3f", 0.389, 0, 0], ["Rh", "1a", 0, 0, 0], ["Ir", "2d", "1/3", "2/3", 0.5], ["Zn", "3g", 0.7246, 0, 0.5]], "relaxed_in": "r²SCAN", "before_relaxation": {"source": "a calculated one from the Open Quantum Materials Database", "space_group": "P-62m", "cell": {"a": 7.423, "c": 3.21}, "sites": [["Zr", "3f", 0.3856, 0, 0], ["Rh", "1a", 0, 0, 0], ["Ir", "2d", "1/3", "2/3", 0.5], ["Zn", "3g", 0.7208, 0, 0.5]]}}, "notes_on_the_results": {"notes": ["No lower state came from starting with parallel spins."]}, "run_times": {"relaxation_and_ground_state": ["The learned potential PET-MAD, first guess at the structure, which DFT may not use (9 atoms): 14 s on 4 vCPUs (AMD EPYC).", "r²SCAN single point, 5 runs (9 atoms): from 10 s (275 k-points, light settings) to 22 s (735 k-points) on 4 vCPUs, summing to 81 s.", "r²SCAN relaxation (9 atoms, 300 k-points, 8 steps): 35 s on 4 vCPUs (Intel Xeon).", "r²SCAN relaxation (9 atoms, 735 k-points, 6 steps): 16 s on 16 vCPUs (AMD EPYC).", "r²SCAN single point with band energies (9 atoms, 324 k-points, bands at 144 k-points): 28 s on 4 vCPUs (AMD EPYC).", "r²SCAN single point with density of states (9 atoms, 144 k-points, 1,152-point k-mesh for the density of states): 19 s on 4 vCPUs (AMD EPYC).", "r²SCAN+SOC single point with density of states (9 atoms, 144 k-points, 1,152-point k-mesh for the density of states): 24 s on 16 vCPUs (AMD EPYC).", "Together these used 22 vCPU-minutes."]}}